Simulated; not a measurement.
{"formula": "Mg3ZnS4", "space_group": "P-43m", "property": "point defect", "of": {"defect": "S vacancy"}, "method": {"name": "r²SCAN supercell at one k-point, searched from several starting structures in PBEsol, corrected for its size, and set against HSE06's band edges", "program": "VASP 6.6.1, with our DFT code for the band edges and the permittivity, and pydefect 0.10.1 for the correction", "known_error": "Seven anion vacancies' levels were 0.6 eV from measured ones on average; formation energies were 0.5 eV off for Schottky and Frenkel pairs, nearly all in halides, and a like calculation of neutral oxygen vacancies was 0.8 eV off."}, "notes": ["The remaining notes are on the crystal's structure and ground state.", "The gap in r²SCAN is typically 20 to 30% too narrow, by our tests."], "caution": "Some of these results are doubtful; see the notes after them.", "values": {"host_band_gap_eV": 4.1, "stable_charges": [2, 1, 0, -1], "transition_levels": [{"charges": "+2/+1", "above_valence_band_eV": 2.16, "below_conduction_band_eV": 1.94}, {"charges": "+1/0", "above_valence_band_eV": 2.22, "below_conduction_band_eV": 1.88}, {"charges": "0/-1", "above_valence_band_eV": 3.92, "below_conduction_band_eV": 0.18}], "formation_energy_with_fermi_level_at_valence_band_top_eV": {"+2": -1.76, "+1": 0.41, "0": 2.62, "-1": 6.54, "-2": 10.95}, "formation_energy_with_fermi_level_in_mid_gap_eV": 2.34, "growth_for_these_energies": {"favours_the_defect": "most", "chemical_potentials_from_elements_at_0_K_eV": {"S": -1.96}, "in_equilibrium_with": ["the phases into which the crystal would decompose, in its place", "elemental Zn", "solid ZnS from the Materials Project"]}, "opposite_growth": {"chemical_potentials_from_elements_at_0_K_eV": {"S": 0.0}, "in_equilibrium_with": ["the phases into which the crystal would decompose, in its place", "elemental S"], "adds_to_formation_energy_eV": 1.96}, "unpaired_electrons": {"+2": 0, "+1": 1, "0": 0, "-1": 1}, "capture_of_a_carrier": {"charge_before": 1, "captures": "hole", "zero_phonon_line_eV": 2.16, "relaxation_energy_eV": 1.29, "mean_phonon_energy_meV": 25, "huang_rhys_factor": 50.7, "classical_barrier_to_nonradiative_capture_eV": 0.15, "emission_peak_if_radiative_eV": 0.87, "emission_width_at_300_K_eV": 0.63}}, "structure": {"cell": {"a": 5.594}, "sites": [["Mg", "3c", 0, 0.5, 0.5], ["Zn", "1a", 0, 0, 0], ["S", "4e", 0.2437, 0.2437, 0.2437]], "relaxed_in": "r²SCAN", "starting_structure": "a calculated one from the Alexandria database"}, "ground_state": {"method": "r²SCAN", "program": "our DFT code", "energy_above_hull_meV_per_atom": 35, "magnetic_order": "none"}, "notes_on_the_results": {"notes": ["Charges from +2 to −2 were calculated, in a supercell of 48 atoms whose images lie 9.7 Å apart. There, at one mean-value k-point, away from Γ, VASP relaxed 13 defect structures with PBEsol, and then, with r²SCAN, the best at each charge that the defect held. A relaxation stops, often at its first step in the second functional, once it is predicted to gain under 4 meV more in the first or 8 meV in the second, and that gain is counted. One that runs out of steps may have up to 50 meV left. The size correction (after Kumagai and Oba) uses a static permittivity of 6.8.", "Aligned by the mean electrostatic potential, HSE06's valence-band top lies 0.45 eV below r²SCAN's, and its conduction-band bottom 0.08 eV above r²SCAN's, whose gap is 3.57 eV with the supercell's settings. Unless it is said below, a deep level stays put while those edges move, so its depth changes by that edge's shift.", "At a charge of +2, its nearest Zn (at first 2.36 Å away) moves about 0.65 Å outwards, and its 3 nearest Mg (at first 2.44 Å away) move about 0.6 Å outwards. At a charge of +1, with one unpaired electron, its nearest Zn (at first 2.36 Å away) moves about 0.55 Å outwards, and its 3 nearest Mg (at first 2.44 Å away) move about 0.05 Å outwards. At a charge of 0, its nearest Zn (at first 2.36 Å away) moves about 0.45 Å inwards, and its 3 nearest Mg (at first 2.44 Å away) move about 0.2 Å inwards. At a charge of −1, with one unpaired electron and 40% of the atoms' spin on one Zn, its nearest Zn (at first 2.36 Å away) moves about 0.45 Å inwards, and its 3 nearest Mg (at first 2.44 Å away) move about 0.35 Å inwards.", "At a charge of −2 it or the atoms near it can rearrange, but the best such structure that was found misses being stable by 0.31 eV where it comes nearest: its nearest Zn (at first 2.36 Å away) moves about 0.4 Å inwards, and its 3 nearest Mg (at first 2.44 Å away) move about 0.4 Å inwards.", "These energies put the crystal 35 meV per atom above its competing phases of other formulas, so it is taken as level with them, which narrows the chemical potentials' range or fixes them.", "At a charge of +1 the defect can capture a hole from the valence-band top, which frees 2.16 eV. The atoms then move, by 5.3 amu^½ Å in mass-weighted distance, and give 1.29 eV to phonons, so the emission peaks at 0.87 eV. Of that relaxation, 0.22 eV is the correction for the cell's size, mostly for the ions' polarisation beyond it. The motion and its forces are only those within the cell. By the forces that set off that motion, the phonons' mean energy is 25 meV, and so the Huang–Rhys factor is 51. That makes the band 0.43 eV wide at half its height in the cold, and 0.63 eV at 300 K. The two states' parabolas cross 0.15 eV up, which is the classical barrier to capture without light. Any error in HSE06's gap passes into these energies. Stiff modes rule the phonons' mean energy, so the Huang–Rhys factor is a lower bound. In our tests in GaN, this method's emission peaks were 0.15 to 0.9 eV too low.", "With the Fermi level less than 0.88 eV above the valence-band top its energy is below zero, so it would form until it had pushed the Fermi level back.", "The charge +1 is stable by only 0.03 eV, which is within this method's error, so it may not be stable at all. HSE06 often makes so wide a gap too narrow, by a few tenths of an eV or, in the widest, by over 2 eV, so levels may lie further from one edge or both than is given, and one just inside the true gap may be missed. The edges' error also passes into the formation energies of charged states, and of those with a shallow or localised carrier."]}, "run_times": {"this_property": ["Our DFT code, r²SCAN single point (8 atoms, 54 k-points): 2 s on 4 vCPUs (AMD EPYC 9R45).", "Our DFT code, HSE06 single point (8 atoms, 32 k-points): 11 s on 16 vCPUs (AMD EPYC).", "Our DFT code, r²SCAN single point with band energies (8 atoms, 108 k-points, bands at 4 k-points): 6 s on 4 vCPUs (AMD EPYC).", "Our DFT code, r²SCAN DFPT Γ-point phonons, permittivity and Born charges with their ground state (8 atoms, 54 k-points, further k-points of its own for the field's response): 38 s on 4 vCPUs (AMD EPYC).", "pydefect, finite-size charge corrections, 16 runs: 2 to 3 s each on 4 vCPUs (AMD EPYC), summing to 37 s.", "Its runs, timed or not, include those on the perfect crystal, and any on an element, but not those behind its hull of competing phases."]}}